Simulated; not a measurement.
{"formula": "SrAgAsO4", "space_group": "Cmcm", "property": "point defect", "of": {"defect": "Ag on Sr's site"}, "method": {"name": "r²SCAN supercell at one k-point, searched from several starting structures in PBEsol, corrected for its size, and set against HSE06's band edges", "program": "VASP 6.6.1, with our DFT code for the band edges and the permittivity, and pydefect 0.10.1 for the correction", "known_error": "This sort of defect wasn't checked systematically, but donors' levels deeper than 0.1 eV were 0.4 eV from measured ones on average, and anion vacancies' 0.6 eV, and localised holes were up to 0.8 eV too deep; formation energies were 0.5 eV off for Schottky and Frenkel pairs, nearly all in halides, and a like calculation of neutral oxygen vacancies was 0.8 eV off."}, "notes": ["Charges from +1 to −3 were calculated, in a supercell of 84 atoms whose images lie 9.7 Å apart. There, at one mean-value k-point, away from Γ, VASP relaxed 16 defect structures with PBEsol, and then, with r²SCAN, the best at each charge that the defect held. A relaxation stops, often at its first step in the second functional, once it is predicted to gain under 4 meV more in the first or 8 meV in the second, and that gain is counted. One that runs out of steps may have up to 50 meV left. The size correction (after Kumagai and Oba) uses a static permittivity of 7.4 to 13.7 by axis.", "Where Ag has a partly filled d or f shell, its levels are less sure, since r²SCAN misplaces such a shell.", "The remaining notes are on the crystal's structure and ground state.", "r²SCAN puts Cu's and Ag's filled d levels too high, so such a compound's gap is typically 0.8 to 1.5 eV too narrow, and can close."], "caution": "Some of these results are doubtful; see the notes after them.", "structure": {"cell": {"a": 6.1, "b": 9.677, "c": 7.206}, "sites": [["Ag", "4c", 0, 0.3146, 0.25], ["Sr", "4a", 0, 0, 0], ["As", "4c", 0, 0.647, 0.25], ["O", "8f", 0, 0.2521, 0.5593], ["O", "8g", 0.2231, 0.541, 0.25]], "relaxed_in": "r²SCAN", "starting_structure": "a calculated one, made by putting other elements into a structure from the Materials Project or the Crystallography Open Database and relaxing it with the learned potential PET-OMat"}, "values": {"host_band_gap_eV": 3.12, "stable_charges": [0, -1], "further_charges_may_be_stable": true, "transition_levels": [{"charges": "0/-1", "above_valence_band_eV": 1.38, "below_conduction_band_eV": 1.74, "kind": "hole localised at the defect"}], "formation_energy_with_fermi_level_at_valence_band_top_eV": {"0": 0.38, "-1": 1.75}, "formation_energy_with_fermi_level_in_mid_gap_eV": 0.19, "growth_for_these_energies": {"chemical_potentials_from_elements_at_0_K_eV": {"Ag": 0.0, "Sr": -6.88}, "in_equilibrium_with": ["the phases into which the crystal would decompose, in its place", "elemental Ag", "solid Sr₃(AsO₄)₂ from the Materials Project", "solid Ag₃AsO₄ (structure by analogy)", "solid SrAs₂O₆ from the Materials Project"]}, "unpaired_electrons": {"0": 1, "-1": 0}, "capture_of_a_carrier": {"charge_before": 0, "captures": "electron", "zero_phonon_line_eV": 1.74, "relaxation_energy_eV": 0.96, "mean_phonon_energy_meV": 52, "huang_rhys_factor": null, "classical_barrier_to_nonradiative_capture_eV": 0.16, "emission_peak_if_radiative_eV": 0.78, "emission_width_at_300_K_eV": 0.6}}, "ground_state": {"method": "r²SCAN", "program": "our DFT code", "energy_above_hull_meV_per_atom": 37, "magnetic_order": "none"}, "notes_on_the_results": {"notes": ["Aligned by the mean electrostatic potential, HSE06's valence-band top lies 0.83 eV below r²SCAN's, and its conduction-band bottom 0.41 eV above r²SCAN's, whose gap is 1.88 eV with the supercell's settings. Unless it is said below, a deep level stays put while those edges move, so its depth changes by that edge's shift.", "At the level (0/−1) the hole is localised on a single Ag (one with 6 O neighbours). Its energy is taken from the orbital that it empties, in the distorted cell with that orbital filled, since r²SCAN would spread it out, and moves with the valence-band top from r²SCAN to HSE06. It isn't known whether the defect can turn positive, since no starting structure put a second hole into the first one's distortion.", "At a charge of −1, it has 6 O at 2.45 to 2.50 Å, where Sr had 6 O at 2.49 Å. At a charge of 0 the defect has the localised hole. 73% of its orbital is on one Ag. The Ag's 6 bonds to O, of 2.45 to 2.50 Å, change by between −0.25 and +0.02 Å.", "By these energies the crystal can't form from O₂ at 1000 K and 1 bar (−1.10 eV for O), so, of the growths that its competing phases allow, the one that needs the least of that gas is taken, whether or not it is the best. These energies put the crystal 37 meV per atom above its competing phases of other formulas, so it is taken as level with them, which narrows the chemical potentials' range or fixes them.", "At a charge of 0 the defect can capture an electron from the conduction-band bottom, which frees 1.74 eV. The atoms then move, by 5.3 amu^½ Å in mass-weighted distance, and give 0.96 eV to phonons, so the emission peaks at 0.78 eV. Of that relaxation, 0.36 eV is the correction for the cell's size, mostly for the ions' polarisation beyond it. The motion and its forces are only those within the cell. By the forces that set off that motion, the phonons' mean energy is 52 meV, and so the Huang–Rhys factor is 19. That makes the band 0.53 eV wide at half its height in the cold, and 0.60 eV at 300 K. The two states' parabolas cross 0.16 eV up, which is the classical barrier to capture without light. Any error in HSE06's gap passes into these energies. Stiff modes rule the phonons' mean energy, and far softer ones the atoms' motion, so that Huang–Rhys factor can't be trusted. This isn't the light of a transition within Ag's own d or f shells, which wasn't calculated. In our tests in GaN, this method's emission peaks were 0.15 to 0.9 eV too low.", "These further numbers aren't settled. A state at a charge of +1 isn't counted, since this method can't put a further, loosely held hole on the same footing as the trapped first one. If it is counted, then by r²SCAN's own states, at +1, 0 and −1, without the trapped one, (+1/0) lies 0.49 eV above the valence-band top.", "By this method a hole also traps itself in the perfect crystal, by 0.76 eV, so no more than the rest of its depth binds it to the defect.", "With the Fermi level less than 1.37 eV below the conduction-band bottom its energy is below zero, so it would form until it had pushed the Fermi level back.", "Only the nearest neighbours are listed, so longer bonds may be left out. HSE06 often makes so wide a gap too narrow, by a few tenths of an eV or, in the widest, by over 2 eV, so levels may lie further from one edge or both than is given, and one just inside the true gap may be missed. The edges' error also passes into the formation energies of charged states, and of those with a shallow or localised carrier."]}, "run_times": {"this_property": ["Our DFT code, r²SCAN single point (14 atoms, 48 k-points): 7 s on 4 vCPUs (Intel Xeon).", "Our DFT code, HSE06 single point with band energies (14 atoms, 48 k-points, bands at 3 k-points): 52 s on 16 vCPUs (AMD EPYC).", "Our DFT code, r²SCAN single point with band energies (14 atoms, 90 k-points, bands at 4 k-points): 12 s on 4 vCPUs (Intel Xeon).", "Our DFT code, r²SCAN DFPT Γ-point phonons, permittivity and Born charges with their ground state (14 atoms, 72 k-points, further k-points of its own for the field's response): 6.0 min on 4 vCPUs (AMD EPYC 7R43).", "pydefect, finite-size charge corrections, 23 runs: 2 to 4 s each on 4 vCPUs, summing to 61 s.", "Its runs, timed or not, include those on the perfect crystal, and any on an element, but not those behind its hull of competing phases."]}}